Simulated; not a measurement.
{"formula": "CeGdO2Te", "space_group": "I4mm", "property": "Mössbauer parameters", "of": {"nucleus": "155Gd"}, "method": {"name": "r²SCAN", "program": "dft", "known_error": "In our tests its isomer shifts missed 17 measured ones by 0.02 mm/s on average, of a range of 0.7."}, "notes": ["The parameters are for atoms at rest. Velocities are for the γ ray of 86.5 keV. The coupling is eQVzz, for the ground level's tabulated quadrupole moment Q of +1270 mb (Stone, IAEA, INDC(NDS)-0833, 2021).", "The isomer shift is against a source in SmPd₃, from the density at the nucleus by a straight line that is fitted to the measured shifts of 17 sites. Thirteen of those sites are in closely related silicides, and none is in an oxide. In our tests on three metals, Vzz was 0.4 to 1.6 times the measured one.", "Spin–orbit coupling is left out, which can move the gradients at and beside Ce, Gd and Te. In our tests it moved some heavy elements' by next to nothing, and Bi's in Bi₂Se₃ by over half.", "The gradients are those of the magnetic state, whose order, uneven filling of the orbitals or slight distortion can give a site a gradient or an asymmetry that the structure's symmetry forbids.", "The remaining notes are on the crystal's structure and ground state.", "r²SCAN leaves the 4f electron of trivalent Ce at the Fermi level, which can make an insulator a metal. A partly filled 4f shell has several states in r²SCAN, and a calculation can end in one that is up to 0.1 eV per atom above the lowest.", "Beside the open 4f shell of trivalent Ce, Eu or Yb, the gap in r²SCAN usually opens at the 4f levels, and was 4 to 8 times too narrow in our tests on five oxides.", "r²SCAN can choose the wrong magnetic order, or give one to a crystal that really has none."], "caution": "The crystal's structure or ground state is in some doubt; see the notes after the results.", "values": {"sites": {"Gd": {"isomer_shift_mm_per_s": 0.54, "quadrupole_coupling_mm_per_s": 7.07, "Vzz_1e21_V_per_m2": 16.1, "asymmetry": 0.04, "Vzz_axis": "along c"}}}, "structure": {"cell": {"a": 4.019, "c": 12.793}, "sites": [["Ce", "2a", 0, 0, 0], ["Gd", "2a", 0, 0, 0.3196], ["O", "4b", 0, 0.5, 0.4055], ["Te", "2a", 0, 0, 0.6617]], "relaxed_in": "r²SCAN", "starting_structure": "a calculated one from the Open Quantum Materials Database"}, "ground_state": {"method": "r²SCAN", "program": "dft", "energy_above_hull_meV_per_atom": 7, "magnetic_order": "antiferromagnetic"}, "notes_on_the_results": {"notes": ["No hyperfine field is given, since in our tests at Eu and Gd its contact part was 3 to 8 times the whole measured field.", "The remaining notes are on the crystal's structure and ground state.", "In its magnetic order, a distortion strains the crystal by up to 0.3% and shifts atoms by up to 0.03 Å, which is averaged out in the structure that is given."]}, "run_times": {"this_property": ["r²SCAN single point with electric field gradients (10 atoms, 200 k-points, spin-polarised): 3.6 min on 16 vCPUs (Intel Xeon)."]}}